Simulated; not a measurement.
{"material": "amorphous SiO₂/largely crystalline HfO₂ with an oxide layer of Ag, at 10.9×10¹⁴ cations/cm²", "family": "thinner and thicker dipole layers between amorphous silica and largely crystalline hafnia", "design": {"dopant": "Ag", "codopant": null, "share": 50, "cations": 12}, "added_cations_1e14_per_cm2": {"Ag": 10.88}, "method": "Learned potentials made this structure. NEP89 quenched the two films, and PET-MAD relaxed them, and then, with every mass set to 25 u, melted the middle of the stack at 5000 K, held it at 3200 K for 4.5 ps, cooled it to 1400 K in 9 ps and then to 100 K, and relaxed it. r²SCAN at 500 eV (PAW, Γ point, dipole correction) then relaxed it for up to 12 steps, towards 0.12 eV/Å. Atoms tagged 0 stayed where the potentials put them, and those tagged 2 moved as one body. The undoped stacks' and crystalline oxides' values were calculated beforehand in the DFT code, with the same PAW files. A threshold shift is the vacuum step of a blank, which is the same stack with a layer of HfO₂, less this stack's. The blank's layer has as many cations as this one. What HSE06 adds to the blank is taken from a blank with eight. No cell was tested for whether bonds still join the silica to the hafnia.", "check_against_measurements": "At this dose the method failed its check. With La, Al and Y, mean shifts from the blank were 0.37 V off, where predicting no shift gives 0.29, though the three came out in the measured order. From the stack with no layer, which wasn't the check's zero, they were 0.20 V off. The measured values were interpolated or scaled from other doses, and the other elements and quantities are unchecked at this one. No measured shift was compared for Ag.", "limits": "There is no silicon channel, gate metal or fixed charge, and the layer was put at the interface by hand. The potentials have no explicit long-range electrostatics. PET-MAD's energies favour large dipoles more than r²SCAN's do, so it probably exaggerates differences between layers. The slab's free faces can set its gap. The melt's height is fixed by an assumed volume for each oxide, which the added thickness mostly repeats.", "note": "This is one small glass. Its step scatters from glass to glass by 0.6 to 1.2 V, depending on the layer, so only the mean of many is a prediction. A state's shares are as the DFT code divides it among the atoms, and another division would give other shares.", "zero_of_the_shifts": "The blank only adds HfO₂ to HfO₂, which should shift nothing, yet its vacuum step lies 0.41 ± 0.05 V from that of the stack with no layer, for an unknown cause. So the zero of these shifts is unsure by about that much, and those from the blank were mostly more negative than the measured ones.", "threshold_shift_of_all_cells_V": {"mean": -1.134, "standard_error": 0.082, "cells": 111, "mean_from_the_stack_with_no_layer": -0.73}, "r2SCAN": {"vacuum_step_hafnia_less_silica_eV": -0.968, "slab_gap_eV": 2.028, "highest_filled_state_shares": {"O": 0.41, "Si": 0.01, "Hf": 0.02, "Ag": 0.57}, "lowest_empty_state_shares": {"O": 0.42, "Si": 0.04, "Hf": 0.03, "Ag": 0.51}, "threshold_shift_V": -0.887, "largest_force_left_eV_per_angstrom": 0.1, "dopants": {"Ag": {"effective_coordination_number": 2.5, "oxygen_bond_angstrom": 2.217, "share_of_its_oxygens_on_Si": 0.38, "share_of_its_oxygens_on_Hf": 0.62}}, "Si_O_Si_bridges": 44, "oxygens_on_one_Si": 8, "O_O_bonds": 0}, "structure_from_the_learned_potentials": {"cell_angstrom": [10.5, 10.5, 30.0], "elements": "O O Si O O Si O Si Si O O O Si O O O O O O O O O O Si O O O O O Si Si O Si Si O O O O Si O O O O Si Si O Si Si Si O O Si Si O Si O O O Si O O O Si O Si O O Si O O O Si O O Hf O O O Hf O Hf O O O O O O Hf O O Hf O O O O O Hf O Hf O Hf O Hf O Hf Hf O Hf Hf Hf O Hf O O Hf O O Hf O Hf O Hf O O O O O O O O Hf Hf O Hf O O O O Hf O Hf O O O Ag O O Ag Ag Ag Ag Ag Ag O Ag O O Ag O Ag Ag Ag", "tags": "101110010000011110111100011001100101111000100010100000101101001000011010121221211211122112111121122211222212222121212122112212211112111222211212111111111111111111", "positions_angstrom": [[6.88, 7.673, 11.63], [4.267, 9.809, 8.978], [2.201, 1.624, 11.844], [9.782, 3.554, 13.694], [0.642, 2.112, 11.773], [1.011, 0.326, 6.93], [6.202, 9.382, 7.057], [7.812, 0.201, 12.218], [4.406, 6.244, 7.399], [1.91, 1.123, 5.829], [3.037, 5.492, 7.79], [6.726, 3.792, 5.37], [10.164, 8.204, 6.818], [1.143, 6.48, 10.045], [8.902, 0.172, 13.4], [2.531, 0.829, 13.266], [9.072, 3.808, 11.244], [7.624, 4.59, 7.788], [2.427, 8.691, 10.344], [6.357, 10.06, 12.606], [3.182, 2.883, 12.329], [2.6, 0.813, 10.516], [8.337, 10.475, 8.048], [10.288, 6.881, 9.359], [7.386, 8.302, 9.096], [2.069, 4.066, 9.616], [8.423, 9.733, 11.029], [5.408, 3.419, 7.651], [9.9, 5.67, 8.353], [2.902, 7.807, 11.637], [5.873, 8.509, 12.613], [10.489, 1.35, 7.636], [3.357, 1.663, 6.356], [1.872, 5.24, 10.739], [8.288, 2.269, 6.716], [0.968, 4.683, 11.955], [3.138, 6.129, 11.349], [7.038, 6.93, 16.266], [7.981, 8.23, 10.585], [9.252, 4.658, 5.866], [2.946, 2.609, 7.637], [0.332, 9.541, 6.205], [4.37, 8.329, 12.074], [2.288, 4.052, 7.965], [7.985, 3.82, 6.398], [8.599, 2.178, 9.352], [7.916, 2.871, 10.611], [4.647, 9.438, 7.437], [2.757, 10.037, 9.519], [0.233, 6.815, 6.183], [1.908, 10.267, 8.155], [6.268, 4.406, 8.641], [8.918, 1.454, 7.954], [4.84, 5.424, 6.033], [3.181, 2.246, 13.947], [10.433, 8.205, 8.432], [1.791, 7.992, 12.764], [6.632, 3.777, 10.101], [7.622, 9.087, 7.711], [9.222, 7.19, 10.539], [4.16, 0.255, 6.584], [5.475, 5.844, 8.608], [10.366, 3.5, 12.204], [4.175, 7.852, 7.19], [10.364, 5.351, 6.821], [8.543, 8.26, 6.658], [1.026, 4.237, 6.964], [5.875, 6.715, 15.163], [5.999, 5.296, 14.38], [4.233, 2.712, 5.44], [7.496, 1.716, 11.67], [5.255, 3.833, 6.055], [5.352, 8.54, 18.203], [6.712, 0.762, 24.57], [6.684, 2.556, 20.399], [6.716, 4.261, 24.58], [1.461, 0.76, 24.571], [5.686, 0.826, 20.921], [2.757, 9.502, 24.202], [9.074, 0.889, 16.849], [0.525, 7.596, 17.653], [9.483, 2.509, 22.811], [9.232, 8.511, 17.186], [7.822, 4.4, 20.344], [3.162, 5.088, 17.687], [9.154, 7.761, 24.623], [6.761, 6.008, 22.618], [4.094, 4.005, 19.146], [5.363, 4.178, 20.973], [6.757, 9.511, 22.613], [1.552, 9.393, 20.421], [8.47, 2.001, 19.685], [2.205, 7.325, 19.301], [0.638, 0.716, 20.901], [6.762, 2.518, 22.616], [7.553, 9.87, 19.042], [9.324, 3.989, 19.065], [1.509, 6.006, 22.618], [2.759, 2.505, 24.204], [6.713, 7.762, 24.572], [9.332, 0.463, 18.646], [0.338, 7.788, 21.031], [8.009, 9.508, 24.197], [4.229, 9.504, 22.811], [0.095, 0.759, 23.097], [8.01, 2.507, 24.201], [2.321, 8.186, 16.952], [8.01, 6.008, 24.204], [2.758, 6.003, 24.206], [0.094, 7.758, 23.098], [3.903, 7.755, 24.629], [5.365, 9.536, 20.018], [3.907, 4.254, 24.63], [1.971, 2.958, 14.764], [5.344, 7.756, 23.101], [0.283, 2.513, 18.75], [4.232, 6.006, 22.818], [7.408, 8.089, 17.85], [1.461, 7.755, 24.574], [0.098, 4.259, 23.101], [5.729, 2.871, 18.703], [1.498, 2.581, 20.419], [9.154, 0.756, 24.622], [9.481, 9.51, 22.805], [5.13, 5.915, 19.017], [3.902, 0.75, 24.624], [1.512, 2.515, 22.617], [3.435, 9.716, 20.022], [0.128, 4.184, 20.928], [3.049, 2.271, 19.322], [6.483, 5.951, 20.462], [5.348, 4.258, 23.105], [7.826, 6.959, 19.361], [1.224, 5.957, 20.452], [2.606, 4.507, 20.47], [4.234, 2.508, 22.817], [1.508, 9.506, 22.615], [9.157, 4.256, 24.624], [5.343, 0.756, 23.099], [0.003, 5.822, 18.805], [3.808, 7.082, 17.8], [1.465, 4.258, 24.579], [0.405, 9.564, 18.793], [9.482, 6.008, 22.814], [9.474, 2.161, 15.268], [8.348, 3.926, 17.414], [0.379, 6.684, 15.916], [8.497, 8.71, 20.851], [0.195, 9.442, 12.963], [4.471, 4.884, 12.866], [1.301, 2.808, 16.839], [7.812, 4.333, 13.982], [9.287, 5.322, 16.163], [5.593, 7.808, 20.996], [2.226, 8.118, 14.824], [4.582, 2.376, 14.683], [4.445, 6.81, 15.904], [6.574, 3.019, 16.448], [6.003, 7.958, 14.11], [4.018, 4.015, 16.026], [9.047, 9.53, 15.259], [1.404, 5.064, 14.967]]}, "structure_after_r2SCAN": {"cell_angstrom": [10.5, 10.5, 30.0], "elements": "O O Si O O Si O Si Si O O O Si O O O O O O O O O O Si O O O O O Si Si O Si Si O O O O Si O O O O Si Si O Si Si Si O O Si Si O Si O O O Si O O O Si O Si O O Si O O O Si O O Hf O O O Hf O Hf O O O O O O Hf O O Hf O O O O O Hf O Hf O Hf O Hf O Hf Hf O Hf Hf Hf O Hf O O Hf O O Hf O Hf O Hf O O O O O O O O Hf Hf O Hf O O O O Hf O Hf O O O Ag O O Ag Ag Ag Ag Ag Ag O Ag O O Ag O Ag Ag Ag", "tags": "101110010000011110111100011001100101111000100010100000101101001000011010121221211211122112111121122211222212222121212122112212211112111222211212111111111111111111", "positions_angstrom": [[6.867, 7.658, 11.618], [4.267, 9.809, 8.978], [2.175, 1.599, 11.84], [9.799, 3.524, 13.706], [0.62, 2.091, 11.758], [1.011, 0.326, 6.93], [6.202, 9.382, 7.057], [7.802, 0.18, 12.23], [4.406, 6.244, 7.399], [1.91, 1.123, 5.829], [3.037, 5.492, 7.79], [6.726, 3.792, 5.37], [10.164, 8.204, 6.818], [1.143, 6.47, 10.035], [8.883, 0.168, 13.418], [2.512, 0.786, 13.246], [9.052, 3.784, 11.261], [7.624, 4.59, 7.788], [2.427, 8.669, 10.322], [6.346, 10.034, 12.604], [3.151, 2.856, 12.333], [2.581, 0.8, 10.506], [8.337, 10.475, 8.048], [10.288, 6.881, 9.359], [7.386, 8.302, 9.096], [2.071, 4.061, 9.609], [8.42, 9.714, 11.044], [5.408, 3.419, 7.651], [9.9, 5.67, 8.353], [2.892, 7.788, 11.624], [5.857, 8.485, 12.604], [10.489, 1.35, 7.636], [3.357, 1.663, 6.356], [1.859, 5.228, 10.738], [8.288, 2.269, 6.716], [0.945, 4.664, 11.937], [3.126, 6.114, 11.343], [7.012, 6.886, 16.243], [7.975, 8.22, 10.589], [9.252, 4.658, 5.866], [2.946, 2.609, 7.637], [0.332, 9.541, 6.205], [4.358, 8.32, 12.048], [2.288, 4.052, 7.965], [7.985, 3.82, 6.398], [8.599, 2.178, 9.352], [7.905, 2.852, 10.616], [4.647, 9.438, 7.437], [2.754, 10.024, 9.52], [0.233, 6.815, 6.183], [1.908, 10.267, 8.155], [6.268, 4.406, 8.641], [8.918, 1.454, 7.954], [4.84, 5.424, 6.033], [3.173, 2.19, 13.938], [10.433, 8.205, 8.432], [1.769, 7.975, 12.734], [6.626, 3.766, 10.095], [7.622, 9.087, 7.711], [9.216, 7.181, 10.532], [4.16, 0.255, 6.584], [5.475, 5.844, 8.608], [10.355, 3.478, 12.211], [4.175, 7.852, 7.19], [10.364, 5.351, 6.821], [8.543, 8.26, 6.658], [1.026, 4.237, 6.964], [5.855, 6.665, 15.137], [5.992, 5.253, 14.345], [4.233, 2.712, 5.44], [7.48, 1.686, 11.656], [5.255, 3.833, 6.055], [5.311, 8.452, 18.192], [6.724, 0.673, 24.557], [6.666, 2.463, 20.389], [6.727, 4.172, 24.567], [1.472, 0.671, 24.558], [5.664, 0.732, 20.916], [2.768, 9.413, 24.189], [9.006, 0.842, 16.854], [0.477, 7.509, 17.646], [9.494, 2.42, 22.798], [9.189, 8.451, 17.186], [7.792, 4.31, 20.32], [3.151, 4.982, 17.655], [9.165, 7.672, 24.61], [6.772, 5.919, 22.606], [4.077, 3.91, 19.129], [5.342, 4.09, 20.957], [6.768, 9.422, 22.6], [1.511, 9.308, 20.404], [8.446, 1.91, 19.68], [2.193, 7.23, 19.288], [0.612, 0.63, 20.89], [6.773, 2.429, 22.604], [7.504, 9.796, 19.027], [9.296, 3.913, 19.047], [1.52, 5.917, 22.606], [2.77, 2.416, 24.191], [6.724, 7.674, 24.559], [9.286, 0.381, 18.631], [0.319, 7.695, 21.014], [8.02, 9.419, 24.184], [4.24, 9.415, 22.798], [0.106, 0.67, 23.084], [8.021, 2.418, 24.188], [2.277, 8.069, 16.933], [8.021, 5.919, 24.191], [2.769, 5.914, 24.193], [0.106, 7.669, 23.085], [3.914, 7.666, 24.616], [5.317, 9.457, 19.998], [3.918, 4.165, 24.618], [1.981, 2.885, 14.787], [5.354, 7.667, 23.088], [0.246, 2.42, 18.735], [4.243, 5.917, 22.805], [7.366, 8.023, 17.846], [1.472, 7.666, 24.561], [0.109, 4.17, 23.088], [5.701, 2.749, 18.701], [1.47, 2.499, 20.399], [9.165, 0.667, 24.609], [9.492, 9.421, 22.792], [5.108, 5.822, 18.998], [3.913, 0.661, 24.611], [1.523, 2.426, 22.604], [3.394, 9.628, 20.024], [0.11, 4.1, 20.908], [2.996, 2.194, 19.268], [6.459, 5.862, 20.441], [5.36, 4.169, 23.092], [7.799, 6.865, 19.329], [1.213, 5.868, 20.432], [2.589, 4.415, 20.45], [4.245, 2.419, 22.804], [1.519, 9.418, 22.602], [9.168, 4.168, 24.611], [5.354, 0.667, 23.086], [-0.014, 5.732, 18.79], [3.783, 6.988, 17.777], [1.476, 4.169, 24.566], [0.377, 9.491, 18.775], [9.493, 5.92, 22.802], [9.432, 2.15, 15.292], [8.292, 3.855, 17.419], [0.298, 6.63, 15.897], [8.43, 8.625, 20.856], [0.206, 9.447, 13.007], [4.399, 4.854, 12.916], [1.33, 2.606, 16.844], [7.801, 4.264, 13.992], [9.169, 5.31, 16.186], [5.574, 7.727, 20.974], [2.169, 8.021, 14.801], [4.598, 2.297, 14.632], [4.428, 6.734, 15.881], [6.586, 2.845, 16.427], [5.97, 7.914, 14.092], [4.059, 3.947, 15.994], [9.027, 9.471, 15.248], [1.333, 4.947, 15.098]]}, "run_times": ["melt and quench of 2 cells with the learned potential PET-MAD, 64 runs (162 atoms): 2,714 to 6,648 s each on 4 vCPUs (AMD EPYC, Intel Xeon).", "r²SCAN relaxation, 126 runs (162 atoms): 126 to 1,139 s each on 16 vCPUs (AMD EPYC, Intel Xeon).", "HSE06 single point, 3 runs (162 atoms): 479 to 527 s each on 16 vCPUs (AMD EPYC)."]}